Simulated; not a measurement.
{"formula": "MgPd2Ga", "space_group": "Cmcm", "property": "Bader charges", "method": {"name": "r²SCAN, with Bader's analysis of the density", "program": "our DFT code", "known_error": "In our tests on over 100 crystals, our DFT code's and VASP's mean charges of an element differed by 0.01 e in the median, and by about 0.3 e at most, in perchlorates, where our DFT code's match a calculation with all the electrons."}, "notes": ["A Bader charge is not an oxidation state: in a salt it's usually smaller, and in an alloy it also counts how the atoms share the space.", "Our own script averages the atoms' charges, and gives any maximum of the density on a bond between two like atoms of a non-metal or metalloid to those atoms.", "Electrons between the atoms, as in an electride, count as an atom's unless the density has a maximum there."], "structure": {"cell": {"a": 6.185, "b": 8.798, "c": 4.399}, "sites": [["Mg", "4c", 0, 0.1252, 0.25], ["Pd", "8g", 0.2373, 0.3807, 0.25], ["Ga", "4c", 0, 0.638, 0.25]], "relaxed_in": "r²SCAN", "starting_structure": "a calculated one from the Alexandria database"}, "values": {"mean_charges_e": {"Mg": 1.61, "Pd": -1.0, "Ga": 0.39}, "mean_basin_volumes_Å3": {"Mg": 5.3, "Pd": 20.5, "Ga": 13.5}}, "ground_state": {"method": "r²SCAN", "program": "our DFT code", "energy_above_hull_meV_per_atom": 6, "magnetic_order": "none"}, "notes_on_the_results": {"notes": ["The remaining notes are on the crystal's structure and ground state.", "The crystal lies 6 meV per atom above another structure of this formula, one from the Materials Project in space group Fm-3m."]}, "run_times": {"this_property": ["Our DFT code, r²SCAN single point with Bader charges (8 atoms, 756 k-points): 46 s on 4 vCPUs (Intel Xeon)."]}}